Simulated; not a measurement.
{"formula": "Ag2TiF6", "space_group": "P4_2/mnm", "property": "orbital make-up of the electronic states", "method": {"name": "r²SCAN, with Löwdin's projections of the states", "program": "our DFT code", "known_error": "In our tests on 61 crystals, our DFT code and VASP agreed within 0.05 eV on a centre and 1 point on a share nine times in ten, but another choice of orbitals often changes a share by 10 to 60% of itself, and typically moves a centre by 0.1 eV, or by 0.3 for an early metal's d and 0.7 for a metal's p."}, "notes": ["Our DFT code projects the states on free atoms' orbitals, made orthogonal by Löwdin's method, and our own script averages over energy, so counts and shares are approximate.", "A shell's centre is the mean energy of the middle 80% of its filled states, over all its element's atoms, and its marks are the means around their 10% and 90% points. Its count includes its share of the bonds, so a formally empty shell has one too.", "What a shell has below the lowest energy that is counted, as in the 2s bands of N, O and F, is left out, so its count can be short.", "Energies are from the valence-band top, and states are counted down to −12 eV. A shell may have gaps between its marks, so its centre is a mean and needn't be a level. Weight in a distant band can pull a mark far out, and the centre too.", "The shares of the highest filled and the lowest empty state are means over any states that are degenerate with them. Those within 0.3 eV can differ, since a flatter band nearby can outweigh that state.", "The rest of the states lies in shells that aren't named, such as most elements' outer s, or in no orbital, as between the atoms. Most metals' empty p shells aren't projected on, so their neighbours' counts and shares take in part of that weight.", "The remaining notes are on the crystal's structure and ground state.", "r²SCAN puts Cu's and Ag's filled d levels too high, so such a compound's gap is typically 1 to 2 eV too narrow, and can close."], "values": {"filled_shells": {"Ag 4d": {"electrons_per_atom": 9.9, "centre_eV": -0.69, "lower_mark_eV": -2.2, "upper_mark_eV": -0.2}, "Ti 3d": {"electrons_per_atom": 1.7, "centre_eV": -5.28, "lower_mark_eV": -5.8, "upper_mark_eV": -2.8}, "F 2p": {"electrons_per_atom": 5.6, "centre_eV": -4.19, "lower_mark_eV": -5.5, "upper_mark_eV": -2.8}}, "shares_within_0.3_eV_of_the_valence_band_top_percent": {"Ag 4d": 83, "F 2p": 14, "Ti 3d": 1, "the rest": 1}, "shares_within_0.3_eV_of_the_conduction_band_bottom_percent": {"Ti 3d": 81, "F 2p": 14, "the rest": 5}, "shares_of_the_highest_filled_state_percent": {"Ag 4d": 86, "F 2p": 14, "the rest": 1}, "shares_of_the_lowest_empty_state_percent": {"Ti 3d": 81, "F 2p": 9, "the rest": 10}}, "structure": {"cell": {"a": 5.188, "c": 10.321}, "sites": [["Ag", "4e", 0, 0, 0.3406], ["Ti", "2a", 0, 0, 0], ["F", "4f", 0.2548, 0.2548, 0], ["F", "8j", 0.3226, 0.3226, 0.3683]], "relaxed_in": "r²SCAN", "starting_structure": "a calculated one from the Alexandria database"}, "ground_state": {"method": "r²SCAN", "program": "our DFT code", "energy_above_hull_meV_per_atom": 11, "magnetic_order": "none"}, "notes_on_the_results": {"notes": ["The remaining notes are on the crystal's structure and ground state.", "The crystal lies 11 meV per atom above another structure of this formula, one built by analogy with a form of Li₂HfF₆, in space group P-31m."]}, "run_times": {"this_property": ["Our DFT code, r²SCAN single point with density of states (18 atoms, 75 k-points, 726-point k-mesh for the density of states): 18 s on 16 vCPUs (AMD EPYC)."]}}